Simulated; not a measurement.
{"series": "The ions of Si(OEt)3X, in the gas", "what_changes": "the ligand X", "about": "These values are gathered from the members' own records, and the series may have further members that aren't given here. A pair of members is compared in the methods that have both. The methods disagree on it if two put it in opposite orders, each by more than any stated margin, and it's otherwise too close to tell if one is within that margin. Signs are counted likewise. A percentage is null where the mean size is within the margin. Agreement between methods doesn't show that they're right.", "quantities": [{"quantity": "the vertical ionisation energy, in eV", "methods_and_checks": ["Single points in PySCF, in a triple-zeta basis with diffuse functions (quadruple zeta for CCSD(T)), on ωB97X-D3(BJ) structures, with a shared spin–orbit shift and, unless the value is vertical, zero-point energy. A member may never have been made. The check that follows covers only the members that are marked as within it. On 58 measured vertical ionisation energies of main-group molecules (all closed-shell, and mostly halides, hydrides and organics), ωB97M-V is off by a mean of 0.14 eV (1.3%), which passes the limit of 3% that was set beforehand, as do its trends."], "members": [{"member": "SiH(OEt)3 (X = H)", "ωB97M-V": 10.28, "PBE0-D3(BJ)": 9.77, "r²SCAN-D4": 9.34, "B2GP-PLYP-D3(BJ)": 10.2}, {"member": "SiMe(OEt)3 (X = Me)", "ωB97M-V": 9.94, "PBE0-D3(BJ)": 9.42, "r²SCAN-D4": 9.0, "B2GP-PLYP-D3(BJ)": 9.85}, {"member": "Si(OH)(OEt)3 (X = OH, hydroxo)", "ωB97M-V": 10.15, "PBE0-D3(BJ)": 9.66, "r²SCAN-D4": 9.21, "B2GP-PLYP-D3(BJ)": 10.07}, {"member": "Si(OEt)4 (X = OEt, ethoxo)", "ωB97M-V": 10.04, "PBE0-D3(BJ)": 9.45, "r²SCAN-D4": 8.97, "B2GP-PLYP-D3(BJ)": 9.95}], "agreement": {"margin": 0.05, "all methods": {"on_each_member's_sign": {"agree": 4, "disagree": 0}, "on_each_pair's_order": {"agree": 5, "disagree": 0, "too_close_to_tell": 1}}, "PBE0-D3(BJ) against ωB97M-V": {"on_each_member's_sign": {"agree": 4, "disagree": 0}, "on_each_pair's_order": {"agree": 5, "disagree": 0, "too_close_to_tell": 1}, "mean_difference": -0.527, "mean_absolute_difference_as_percent_of_the_mean_size": 5.2, "mean_absolute_difference_in_changes_between_members_as_percent_of_their_mean_size": 27.4}, "r²SCAN-D4 against ωB97M-V": {"on_each_member's_sign": {"agree": 4, "disagree": 0}, "on_each_pair's_order": {"agree": 5, "disagree": 0, "too_close_to_tell": 1}, "mean_difference": -0.972, "mean_absolute_difference_as_percent_of_the_mean_size": 9.6, "mean_absolute_difference_in_changes_between_members_as_percent_of_their_mean_size": 34.5}, "B2GP-PLYP-D3(BJ) against ωB97M-V": {"on_each_member's_sign": {"agree": 4, "disagree": 0}, "on_each_pair's_order": {"agree": 6, "disagree": 0}, "mean_difference": -0.085, "mean_absolute_difference_as_percent_of_the_mean_size": 0.8, "mean_absolute_difference_in_changes_between_members_as_percent_of_their_mean_size": 3.5}}}, {"quantity": "the adiabatic ionisation energy, in eV", "methods_and_checks": ["Single points in PySCF, in a triple-zeta basis with diffuse functions (quadruple zeta for CCSD(T)), on ωB97X-D3(BJ) structures, with a shared spin–orbit shift and, unless the value is vertical, zero-point energy. A member may never have been made. Each ion has the lowest form that any start reached. Other isomers weren't searched for, and may lie lower. The check that follows covers only the members that are marked as within it. On 34 measured adiabatic ionisation energies of main-group molecules (mostly small hydrides, halides and alkyls, and none of Ga, In, Sn or Zn), ωB97M-V is off by a mean of 0.16 eV (1.6%), which passes the limit of 3% that was set beforehand, as do its trends."], "members": [{"member": "SiH(OEt)3 (X = H)", "ωB97M-V": 9.48, "PBE0-D3(BJ)": 9.25, "r²SCAN-D4": 9.03, "B2GP-PLYP-D3(BJ)": 9.54}, {"member": "SiMe(OEt)3 (X = Me)", "ωB97M-V": 9.25, "PBE0-D3(BJ)": 8.99, "r²SCAN-D4": 8.76, "B2GP-PLYP-D3(BJ)": 9.36}, {"member": "Si(OH)(OEt)3 (X = OH, hydroxo)", "ωB97M-V": 9.42, "PBE0-D3(BJ)": 9.19, "r²SCAN-D4": 8.96, "B2GP-PLYP-D3(BJ)": 9.48}, {"member": "Si(OEt)4 (X = OEt, ethoxo)", "ωB97M-V": 9.3, "PBE0-D3(BJ)": 9.07, "r²SCAN-D4": 8.8, "B2GP-PLYP-D3(BJ)": 9.36}], "agreement": {"margin": 0.05, "all methods": {"on_each_member's_sign": {"agree": 4, "disagree": 0}, "on_each_pair's_order": {"agree": 5, "disagree": 0, "too_close_to_tell": 1}}, "PBE0-D3(BJ) against ωB97M-V": {"on_each_member's_sign": {"agree": 4, "disagree": 0}, "on_each_pair's_order": {"agree": 5, "disagree": 0, "too_close_to_tell": 1}, "mean_difference": -0.238, "mean_absolute_difference_as_percent_of_the_mean_size": 2.5, "mean_absolute_difference_in_changes_between_members_as_percent_of_their_mean_size": 11.1}, "r²SCAN-D4 against ωB97M-V": {"on_each_member's_sign": {"agree": 4, "disagree": 0}, "on_each_pair's_order": {"agree": 5, "disagree": 0, "too_close_to_tell": 1}, "mean_difference": -0.475, "mean_absolute_difference_as_percent_of_the_mean_size": 5.1, "mean_absolute_difference_in_changes_between_members_as_percent_of_their_mean_size": 22.2}, "B2GP-PLYP-D3(BJ) against ωB97M-V": {"on_each_member's_sign": {"agree": 4, "disagree": 0}, "on_each_pair's_order": {"agree": 5, "disagree": 0, "too_close_to_tell": 1}, "mean_difference": 0.0725, "mean_absolute_difference_as_percent_of_the_mean_size": 0.8, "mean_absolute_difference_in_changes_between_members_as_percent_of_their_mean_size": 18.5}}}, {"quantity": "the peak of the total cross section for ionisation by electrons, in Å²", "methods_and_checks": ["The binary-encounter-Bethe (BEB) model, on PySCF's Hartree–Fock orbitals with its threshold moved to DFT's ionisation energy, or on G₀W₀'s levels from ωB97X-D3(BJ). Both have core potentials beyond Ne. On 13 measured peak cross sections of main-group molecules (etchants, CO2 and halides of Si, Ga, Ge and Sn), BEB on Hartree–Fock's levels is off by a mean of 1.54 Å² (20.6%), and it misses the limits that were set beforehand (20% in values, 50% in their differences, and 85% of those with the right sign). On those 13, BEB on G₀W₀'s levels is off by 22.7%, and misses the limits too. On 7 more (alcohols, oxides of nitrogen and C2H2), which are too few to judge, the two are off by 12.5% and 20.6%, or 16.1% and 19.5% with a rough value for SiMe4."], "members": [{"member": "SiH(OEt)3 (X = H)", "BEB on Hartree–Fock's levels": 22.6, "BEB on G₀W₀'s levels": 25.7}, {"member": "SiMe(OEt)3 (X = Me)", "BEB on Hartree–Fock's levels": 25.2, "BEB on G₀W₀'s levels": 28.8}, {"member": "Si(OH)(OEt)3 (X = OH, hydroxo)", "BEB on Hartree–Fock's levels": 23.8, "BEB on G₀W₀'s levels": 27.3}, {"member": "Si(OEt)4 (X = OEt, ethoxo)", "BEB on Hartree–Fock's levels": 29.2, "BEB on G₀W₀'s levels": 33.1}], "agreement": {"BEB on G₀W₀'s levels against BEB on Hartree–Fock's levels": {"on_each_member's_sign": {"agree": 4, "disagree": 0}, "on_each_pair's_order": {"agree": 6, "disagree": 0}, "mean_difference": 3.53, "mean_absolute_difference_as_percent_of_the_mean_size": 14.0, "mean_absolute_difference_in_changes_between_members_as_percent_of_their_mean_size": 11.8}}}, {"quantity": "the mean static electronic polarisability, in Å³", "methods_and_checks": ["ωB97M-V without its VV10 term, in PySCF, with all electrons in x2c-TZVPPall and diffuse functions. The polarisability is the electronic part alone, from the dipole in small static fields. The check that follows covers only the members that are marked as within it. On 16 measured polarisabilities (of hydrides, halides, three metallocenes and OsO4), ωB97M-V is off by a mean of 0.31 Å³ (3.6%), which passes the limit of 6% that was set beforehand, as do its trends."], "members": [{"member": "SiH(OEt)3 (X = H)", "ωB97M-V": 16.5}, {"member": "SiMe(OEt)3 (X = Me)", "ωB97M-V": 18.1}, {"member": "Si(OH)(OEt)3 (X = OH, hydroxo)", "ωB97M-V": 16.7}, {"member": "Si(OEt)4 (X = OEt, ethoxo)", "ωB97M-V": 20.2}]}]}